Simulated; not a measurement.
{"formula": "Ga4BiSb2Te", "space_group": "I-42m", "property": "relaxed structure and formation energy", "method": {"name": "r²SCAN+rVV10", "program": "our DFT code"}, "notes": ["A learned potential took the relaxation's first steps, and DFT finished it. No distortion of lower symmetry was looked for, except any that an order of spins or orbitals brings, so the crystal may be unstable against one.", "The values with spin–orbit coupling rest on a further run, with no atom moved. All the others leave it out. In our tests on six compounds, our DFT code and VASP differed by 0.01 eV per atom on average in the coupling's effect on the formation energy.", "The hull is built from a list of measured and predicted phases of these elements, in the same method. Most of those were relaxed by a learned potential and then loosely by DFT, which in a few left the potential's cell as it was.", "Without spin–orbit coupling, which lowers free atoms of Tl, Pb, Bi and Po, the cohesive energy is too high.", "The states at the Fermi level are averaged over about 0.1 eV.", "Our list of phases has no other structure of this formula, so none was compared."], "structure": {"cell": {"a": 6.255, "c": 12.529}, "sites": [["Ga", "8i", 0.2493, 0.2493, 0.1299], ["Bi", "2a", 0, 0, 0], ["Sb", "4d", 0, 0.5, 0.25], ["Te", "2b", 0, 0, 0.5]], "relaxed_in": "r²SCAN+rVV10", "before_relaxation": {"source": "a calculated one from the Alexandria database", "space_group": "I-42m", "cell": {"a": 6.382, "c": 12.772}, "sites": [["Ga", "8i", 0.2497, 0.2497, 0.1299], ["Bi", "2a", 0, 0, 0], ["Sb", "4d", 0, 0.5, 0.25], ["Te", "2b", 0, 0, 0.5]]}}, "values": {"formation_energy_eV_per_atom": -0.086, "energy_above_hull_meV_per_atom": 121, "cohesive_energy_eV_per_atom": 2.93, "band_gap_eV": 0.0, "states_at_fermi_level_per_eV_per_atom": 0.34, "unenhanced_sommerfeld_coefficient_mJ_per_K2_per_mol_of_atoms": 0.8, "density_g_per_cm3": 5.82, "volume_Å3_per_atom": 30.63, "magnetic_order": "none", "formation_energy_with_spin_orbit_eV_per_atom": -0.075, "band_gap_with_spin_orbit_eV": 0.0, "states_at_fermi_level_with_spin_orbit_per_eV_per_atom": 0.36, "dimensions_of_bonding": 3, "is_polar": false, "nearest_neighbours_Å": {"Ga–Sb": 2.67, "Ga–Bi": 2.74, "Ga–Te": 2.75}, "neighbours": {"Ga": "2 Sb at 2.67 Å, 1 Bi at 2.74 Å and 1 Te at 2.75 Å [GaSb₂BiTe tetrahedron]", "Bi": "4 Ga at 2.74 Å [tetrahedron]", "Sb": "4 Ga at 2.67 Å [tetrahedron]", "Te": "4 Ga at 2.75 Å [TeGa₄ tetrahedron]"}, "lowest_mixture_of_other_formulas": [{"formula": "GaSb", "space_group": "F-43m", "share_of_atoms": 0.5, "formation_energy_eV_per_atom": -0.206, "structure_is_from": "the Materials Project"}, {"formula": "GaTe", "space_group": "C2/m", "share_of_atoms": 0.25, "formation_energy_eV_per_atom": -0.416, "structure_is_from": "the Materials Project"}, {"formula": "Bi", "share_of_atoms": 0.125}, {"formula": "Ga", "share_of_atoms": 0.125}], "energy_above_that_mixture_meV_per_atom": 121}, "notes_on_the_results": {"notes": ["The formation energy is relative to α-Ga, rhombohedral Bi, rhombohedral Sb and trigonal Te.", "No moments survive from a start with parallel spins."], "on_the_method": {"known_error": "On compounds with a large volume per atom in our tests, it missed measured formation enthalpies by 0.06 eV per atom and volumes by 1.7% on average. Its competing phases and elements may have used any of our builds. Put on one zero, their energies agreed within 0.13 meV per atom in nine of ten, but about one magnetic run in fifty ended in another state."}}, "run_times": {"relaxation_and_ground_state": ["The learned potential PET-MAD, first guess at the structure, which DFT may not use (8 atoms): 14 s on 4 vCPUs (AMD EPYC).", "Our DFT code, r²SCAN+rVV10 single point, 4 runs (8 atoms): from 15 s (147 k-points, light settings) to 32 s (392 k-points) on 4 vCPUs (Intel Xeon), summing to 91 s.", "Our DFT code, r²SCAN+rVV10 relaxation (8 atoms, 147 k-points, 5 steps): 11 s on 16 vCPUs (AMD EPYC).", "Our DFT code, r²SCAN+rVV10 single point with band energies (8 atoms, 200 k-points, bands at 99 k-points): 10 s on 16 vCPUs (AMD EPYC).", "Our DFT code, r²SCAN+rVV10 single point with density of states (8 atoms, 75 k-points, 600-point k-mesh for the density of states): 32 s on 4 vCPUs (Intel Xeon).", "Our DFT code, r²SCAN+rVV10+SOC single point with density of states (8 atoms, 75 k-points, 600-point k-mesh for the density of states): 22 s on 16 vCPUs (AMD EPYC).", "Together these used 21 vCPU-minutes."]}}